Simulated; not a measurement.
{"formula": "C6H4N6O8Pb3", "space_group": "C2/c", "property": "band gap", "method": {"name": "HSE06, without phonons or spin–orbit coupling, but for the values that name the coupling", "program": "dft", "known_error": "In our tests on 56 compounds of Tl, Pb or Bi, HSE06 without spin–orbit coupling missed the measured gap by 0.5 eV on average, and was usually too wide."}, "notes": ["The change that spin–orbit coupling makes to the gap is from HSE06 made self-consistent with it.", "HSE06's band edges weren't searched for again with the coupling, so its gap with that may really be narrower.", "In our tests on 16 gaps under 4 eV, HSE06 with the coupling was 0.2 eV narrower than measured on average, and it can be 1 eV narrower in an ionic crystal.", "Coordinates of k are in the reciprocal axes of the conventional cell."], "caution": "The crystal's structure or ground state is in some doubt; see the notes after the results.", "values": {"band_gap_eV": 4.68, "gap_type": "direct", "valence_top_at": "zone-boundary point k = (1, 0, 0)", "conduction_bottom_at": "zone-boundary point k = (1, 0, 0)", "least_direct_gap_eV": 4.68, "band_gap_with_spin_orbit_eV": 4.41, "least_direct_gap_with_spin_orbit_eV": 4.41}, "structure": {"cell": {"a": 16.641, "b": 6.478, "c": 12.402, "beta": 117.24}, "sites": [["Pb", "4e", 0, 0.2092, 0.25], ["Pb", "8f", 0.0625, 0.293, 0.6114], ["C", "8f", 0.1706, 0.0042, 0.9648], ["C", "8f", 0.167, 0.4961, 0.9409], ["C", "8f", 0.2467, 0.1022, 0.3577], ["O", "8f", 0.0413, 0.3465, 0.0955], ["O", "8f", 0.1003, 0.0255, 0.9772], ["O", "8f", 0.0936, 0.4634, 0.8472], ["O", "8f", 0.2468, 0.1816, 0.2651], ["N", "8f", 0.1679, 0.0585, 0.36], ["N", "8f", 0.1709, 0.4299, 0.544], ["N", "8f", 0.2531, 0.0419, 0.0625], ["H", "8f", 0.0972, 0.2781, 0.1096], ["H", "8f", 0.2539, 0.0854, 0.143]], "relaxed_in": "r²SCAN+rVV10", "starting_structure": "a measured one from the Crystallography Open Database"}, "ground_state": {"method": "r²SCAN+rVV10", "program": "dft", "energy_above_hull_meV_per_atom": 9, "band_gap_eV": 3.82, "band_gap_with_spin_orbit_eV": 3.57, "magnetic_order": "none"}, "notes_on_the_results": {"notes": ["The remaining notes are on the crystal's structure and ground state.", "The ground state's band edges weren't searched for again with spin–orbit coupling, so its gap with that may be too wide."]}, "run_times": {"this_property": ["HSE06 single point with band energies, 2 runs (54 atoms, 12 k-points): 36 s (bands at 1 k-point) and 40 s (bands at 4 k-points) on 16 vCPUs (AMD EPYC).", "HSE06+SOC single point with band energies (54 atoms, 12 k-points, bands at 1 k-point): 2.3 min on 32 vCPUs (AMD EPYC).", "Together these used 94 vCPU-minutes."]}}